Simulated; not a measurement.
{"formula": "Ba2PmSbO6", "space_group": "Fm-3m", "property": "Mössbauer parameters", "of": {"nucleus": "121Sb"}, "method": {"name": "r²SCAN", "program": "our DFT code", "known_error": "In our tests its isomer shifts missed 16 measured ones by 0.5 mm/s on average, and its quadrupole couplings missed 83 measured ones of various elements, three of them Sb's, by 10% in the median."}, "notes": ["The parameters are for atoms at rest. Velocities are for the γ ray of 37.13 keV.", "The isomer shift is against InSb, from the density at the nucleus by a straight line that is fitted to the measured shifts of 16 sites. In our tests that line put InSb itself at +0.47 mm/s, and not at zero. How well it ranks similar crystals hasn't been tested. Any hyperfine field from the 4f moments of Pm is left out.", "The values leave out spin–orbit coupling.", "The remaining notes are on the crystal's structure and ground state.", "Pm is calculated as trivalent, with its 4f electrons held in the core, so their moment and levels are left out. Its PAW file is pslibrary's, regenerated with an added f projector that was set by agreement with VASP.", "The gap in r²SCAN is usually too narrow, but the 4f levels that are left out, above all Pr's and Tb's, can really lie inside a wide gap, and make the real one narrower still.", "The ground state's values with spin–orbit coupling are our DFT code's without it, plus the changes that VASP finds in r²SCAN, since our DFT code can't add it with our PAW files that hold 4f electrons in the core."], "structure": {"cell": {"a": 8.567}, "sites": [["Ba", "8c", 0.25, 0.25, 0.25], ["Pm", "4a", 0, 0, 0], ["Sb", "4b", 0.5, 0.5, 0.5], ["O", "24e", 0.2678, 0, 0]], "relaxed_in": "r²SCAN", "starting_structure": "a calculated one from the Alexandria database"}, "values": {"sites": {"Sb": {"isomer_shift_mm_per_s": 8.33, "quadrupole_coupling_mm_per_s": 0}}}, "ground_state": {"method": "r²SCAN", "program": "our DFT code", "energy_above_hull_meV_per_atom": 0, "magnetic_order_without_4f_moments": "none"}, "notes_on_the_results": {"notes": ["By Löwdin's projections, Sb's valence shell holds 0.95 s and 1.81 p electrons. These counts move charge from anions to cations, so they compare only between sites with like neighbours, and to about 0.03 electron. In a few test crystals an s electron was worth about −19 mm/s of shift, and a p electron +1."]}, "run_times": {"this_property": ["Our DFT code, r²SCAN single point with electric field gradients (10 atoms, 6×6×6 k-mesh): 9 s on 4 vCPUs (Intel Xeon).", "Our DFT code, r²SCAN single point (10 atoms, 6×6×6 k-mesh): 10 s on 4 vCPUs (Intel Xeon).", "Together these used 76 vCPU-seconds."]}}